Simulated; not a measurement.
{"formula": "K2NaBrF2", "space_group": "P4/mmm", "property": "band gap", "method": {"name": "HSE06, without phonons or spin–orbit coupling, but for the values that name the coupling", "program": "dft"}, "notes": ["The change that spin–orbit coupling makes to the gap is from HSE06 made self-consistent with it."], "values": {"band_gap_eV": 5.99, "gap_type": "indirect", "valence_top_at": "X", "conduction_bottom_at": "Γ", "least_direct_gap_eV": 6.04, "least_direct_gap_at": "Γ", "band_gap_with_spin_orbit_eV": 5.87, "gap_type_with_spin_orbit": "direct", "valence_top_with_spin_orbit_at": "Γ", "least_direct_gap_with_spin_orbit_eV": 5.87}, "structure": {"cell": {"a": 4.336, "c": 6.77}, "sites": [["K", "2g", 0, 0, 0.2381], ["Na", "1c", 0.5, 0.5, 0], ["Br", "1d", 0.5, 0.5, 0.5], ["F", "2f", 0, 0.5, 0]], "relaxed_in": "r²SCAN", "starting_structure": "a calculated one from the Alexandria database"}, "ground_state": {"method": "r²SCAN", "program": "dft", "energy_above_hull_meV_per_atom": 33, "band_gap_eV": 5.45, "magnetic_order": "none"}, "notes_on_the_results": {"on_the_method": {"known_error": "In our tests on ten ionic halides to which it gave 4 to 6 eV, HSE06 was 1.1 to 2.6 eV narrower than the measured band gap."}}, "run_times": {"this_property": ["HSE06 single point with band energies (6 atoms, 75 k-points, bands at 6 k-points): 9 s on 16 vCPUs (Intel Xeon).", "r²SCAN+SOC single point with band energies (6 atoms, 75 k-points, with a search for the band edges over many further k-points): 11 s on 16 vCPUs (Intel Xeon).", "HSE06+SOC single point with band energies (6 atoms, 75 k-points, bands at 1 k-point): 36 s on 16 vCPUs (Intel Xeon).", "Together these used 15 vCPU-minutes."]}}